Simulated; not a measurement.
{"subject": "A step of wet etching: the Si–F bond of Si(OH)₂F–F, attacked in water by water, with 3 further water molecules", "context": "The molecule can be a dissolved product of etching. The etchant is met in rinses and every aqueous bath. Clusters and etchants are crossed systematically, so this needn't be a workable etch, and one step's rate isn't a film's etch rate.", "cluster_smiles": "O[Si:1](O)(F)[F:2]", "etchant_smiles": "[OH2:3]", "numbered_atoms": "1 is the centre, 2 leaves it, and 3 or an atom like it attacks. Protons on N, O, S and halogens are free to move, so the names are of the starting forms.", "total_charge": 0, "method": {"search": "A learned potential (OrbMol-v2), with a correction for the solvent that we fitted to DFT, searched at random for the complexes, intermediates and saddles, with protons passing directly or by way of the other molecules. It kept only paths on which the named etchant breaks the named bond, though a water may bind the centre too, and which leave the cluster's other bonds whole. So an attack by another of the molecules, on another bond or on a capping group may be faster. Most of that search ran on a quicker network that we taught to copy the potential, which then refined the lowest. All structures are closed shells, so no path by way of radicals, or of the solid's own electrons and holes, was searched.", "structures_and_vibrations": "B3LYP-D4 in PySCF, in a C-PCM continuum of water with SMD's radii (but at least 2 Å for metals), then converged the lowest candidates, followed each saddle downhill to both its ends by relaxations in short steps, and gave the vibrations, by differences of its forces. Its basis is def2-SVP on H to F, and def2-TZVP on heavier atoms without the main groups' f functions, with diffuse functions on N, chalcogens and halogens. Every structure, vibration and energy here is from DFT or beyond. ", "energies": "Final energies are single points by PySCF, in the def2-TZVPD basis with density fitting, in SMD's continuum of water at 25 °C, with SMD18's radii for Br and I and at least 2 Å for each metal. Elements past Kr have def2's scalar-relativistic core potentials, and there is no other relativity, no spin–orbit coupling and no counterpoise correction. The second continuum is C-PCM, with 1.2 times the van der Waals radii (1.32 Å for H, and at least 2.4 Å for metals) and no surface tensions. The values in a vacuum are on the same structures. There most ions with two or more negative charges don't bind their last electrons, which only the basis holds in. CCSD(T) is a composite estimate of its basis limit in a vacuum, with ωB97M-V's solvation energy added: Hartree–Fock in quadruple zeta, MP2's correlation extrapolated from triple and quadruple zeta (both by PySCF), and Psi4's DLPNO-CCSD(T) less its local MP2 in triple zeta, with its normal cut-offs, but for a tight one on pairs and looser ones on triples. The bases are jun-cc-pV(n+d)Z for H, B to F and Al to Cl, cc-pwCVnZ for the d block, and aug-cc-pwCVnZ less its highest diffuse shell for the heavier p block, with core potentials from Cu on. The d block's outer cores and the heavier p block's d shells are correlated, and other cores are frozen. On 14 small reactions of ours, the local approximation was 0.014 eV (0.6% of their mean size) from canonical CCSD(T) on average, and at most 0.04 eV (3%), and bound every complex a little too weakly.", "charges_and_bond_orders": "Charges, Wiberg's bond orders (both in intrinsic atomic orbitals) and frontier levels are ωB97M-V's in SMD. Atoms are numbered by their lines in that point's own structure, and angles are in degrees.", "free_energies": "A free energy adds to each method's energy the zero-point and thermal terms of a rigid rotor and harmonic oscillator, with Grimme's free-rotor entropy for soft modes, at 1 mol/L. Each state is the lowest arrangement that was found for it, with no symmetry number or entropy of conformers, so values are for one bond. Changes of conformer and of hydrogen bonds, the moves of protons away from an intermediate's centre or within the reactants' and products' complexes, and a metal's uptake of water are all taken to be fast.", "barriers_and_rates": "The barrier is the largest rise in free energy along the path, from the separate reactants, their complex, or any intermediate that is reached before that rise's top. B3LYP-D4, with estimated thermal terms, judges which minima off the path are so reached. But where such a minimum seemed deep enough to raise the barrier, and its way in lay within about 30 kJ/mol of that top, ωB97M-V at 25 °C settles it for all methods. Every method's barrier is along the path that is lowest by ωB97M-V, which needn't be its own lowest. Rates are Eyring's, with no tunnelling or recrossing. The continuum is that of pure water at 25 °C at every temperature, which is a rough stand-in for a hot or concentrated bath, and its own entropy is counted in the energy. Bringing molecules together costs a gas's entropy here, so a barrier from the separate reactants probably grows too fast with temperature, by roughly 15 kJ/mol in 100 K, and these rates give no reliable activation energy."}, "known_errors": "These calculations missed their check against measurements, in every method. On 31 measured rates of molecules in water, ωB97M-V's barriers are 13 kJ/mol (17%) off on average, which is over a hundredfold in rate. It orders 49 of 53 clearly different pairs of molecules' rates rightly, but its differences are about as far off as the measured ones are large. Against 19 etch rates of Si, Ge and their compounds, each taken as one site's barrier, it's 27 kJ/mol (30%) off, and orders only 16 of 21 clear pairs rightly, so it doesn't predict selectivities. Its 22 activation energies are 30 kJ/mol (51%) too low on average. No molecule tested an oxidation, fluoride's attack on Si, or any bond of Si or Ge but Si–O, and nothing tested HfO₂, ZrO₂, a low-k film or any III–V compound but AlN. In our own tests, three new searches in place of the one, with an earlier and less thorough way of following them up, moved 102 barriers by 4 kJ/mol (6%) on average, 13 of them by over 10, and by at most 26. Converging and vibrating the structures again in a triple-zeta basis on every atom moved 21 smaller cases' barriers by 1.2 kJ/mol (1.4%) on average, and by at most 4. The forces leave out the grid's response. Adding it, on a finer grid, moved 34 structures' free energies by 0.3 kJ/mol on average (0.4% of a typical barrier), and by at most 3.", "separate_reactants": {"about": "The zero of every level is the cluster alone at 1 mol/L, and the etchant together with its waters at 13.8 mol/L, which is pure water's 55.3 shared among such clusters, each in the continuum.", "cluster": {"centre": "Si2", "centre's_charge": 2.09, "centre's_neighbours": [{"atoms": "Si2–F5", "group": "F, which leaves", "length_ang": 1.599, "bond_order": 0.64, "charge": -0.58, "hydrogen_bonds_accepted": 0}, {"atoms": "Si2–O1", "group": "OH", "length_ang": 1.606, "bond_order": 0.8, "charge": -0.91, "hydrogen_bonds_accepted": 0, "angle_from_the_leaving_atom": 112}, {"atoms": "Si2–O3", "group": "OH", "length_ang": 1.606, "bond_order": 0.8, "charge": -0.91, "hydrogen_bonds_accepted": 0, "angle_from_the_leaving_atom": 112}, {"atoms": "Si2–F4", "group": "F", "length_ang": 1.599, "bond_order": 0.64, "charge": -0.58, "hydrogen_bonds_accepted": 0, "angle_from_the_leaving_atom": 104}], "highest_filled_eV": -12.436, "lowest_empty_eV": 0.574}, "etchant_with_its_waters": {"molecules": "4 H₂O", "highest_filled_eV": -11.552}}, "mechanism": "associative: the centre takes a new group, and the bond breaks afterwards", "lowest_path_found": [{"point": "the reactants' complex", "molecules": "SiH₂O₂F₂ + 4 H₂O", "free_energy_at_25_C_kJ_per_mol": {"ωB97M-V": 6.4, "PBE0-D3(BJ)": 0.3, "r²SCAN-D4": -0.7, "LC-ωPBE-D3(BJ)": 6.8, "CCSD(T)": 8.6, "ωB97M-V in C-PCM": 7.4}, "energy_without_thermal_terms_by_ωB97M-V_kJ_per_mol": -44.1, "centre": "Si2", "centre's_charge": 2.06, "centre's_neighbours": [{"atoms": "Si2–F5", "group": "F, which leaves", "length_ang": 1.6, "bond_order": 0.63, "charge": -0.59, "hydrogen_bonds_accepted": 0}, {"atoms": "Si2–O1", "group": "OH", "length_ang": 1.603, "bond_order": 0.82, "charge": -0.94, "hydrogen_bonds_accepted": 0, "angle_from_the_leaving_atom": 107}, {"atoms": "Si2–O3", "group": "OH", "length_ang": 1.603, "bond_order": 0.82, "charge": -0.94, "hydrogen_bonds_accepted": 0, "angle_from_the_leaving_atom": 107}, {"atoms": "Si2–F4", "group": "F", "length_ang": 1.609, "bond_order": 0.62, "charge": -0.59, "hydrogen_bonds_accepted": 0, "angle_from_the_leaving_atom": 104}], "imaginary_modes_counted_as_real_per_cm": ["25i"]}, {"point": "saddle 1", "what": "Between the two ends of its descents, Si2–O9 forms.", "unstable_mode_per_cm": "32i", "that_mode_mostly_changes": ["Si2–O9"], "free_energy_at_25_C_kJ_per_mol": {"ωB97M-V": 23.5, "PBE0-D3(BJ)": 28.4, "r²SCAN-D4": 22.6, "LC-ωPBE-D3(BJ)": 29.0, "CCSD(T)": 27.6, "ωB97M-V in C-PCM": 27.1}, "energy_without_thermal_terms_by_ωB97M-V_kJ_per_mol": -29.3, "centre": "Si2", "centre's_charge": 2.01, "centre's_neighbours": [{"atoms": "Si2–F5", "group": "F, which leaves", "length_ang": 1.613, "bond_order": 0.61, "charge": -0.59, "hydrogen_bonds_accepted": 0}, {"atoms": "Si2–O1", "group": "OH", "length_ang": 1.632, "bond_order": 0.76, "charge": -0.91, "hydrogen_bonds_accepted": 0, "angle_from_the_leaving_atom": 116}, {"atoms": "Si2–O3", "group": "OH", "length_ang": 1.614, "bond_order": 0.8, "charge": -0.93, "hydrogen_bonds_accepted": 0, "angle_from_the_leaving_atom": 115}, {"atoms": "Si2–F4", "group": "F", "length_ang": 1.631, "bond_order": 0.58, "charge": -0.62, "hydrogen_bonds_accepted": 0, "angle_from_the_leaving_atom": 98}, {"atoms": "Si2–O9", "group": "OH₂", "length_ang": 2.365, "bond_order": 0.19, "charge": -0.77, "hydrogen_bonds_accepted": 0, "angle_from_the_leaving_atom": 78}]}, {"point": "intermediate 1", "what": "an adduct", "molecules": "SiH₄O₃F₂ + 3 H₂O", "free_energy_at_25_C_kJ_per_mol": {"ωB97M-V": 15.0, "PBE0-D3(BJ)": 15.7, "r²SCAN-D4": 11.0, "LC-ωPBE-D3(BJ)": 13.9, "CCSD(T)": 20.3, "ωB97M-V in C-PCM": 18.3}, "energy_without_thermal_terms_by_ωB97M-V_kJ_per_mol": -36.0, "centre": "Si2", "centre's_charge": 1.98, "centre's_neighbours": [{"atoms": "Si2–F5", "group": "F, which leaves", "length_ang": 1.634, "bond_order": 0.59, "charge": -0.6, "hydrogen_bonds_accepted": 0}, {"atoms": "Si2–O1", "group": "OH", "length_ang": 1.656, "bond_order": 0.73, "charge": -0.92, "hydrogen_bonds_accepted": 0, "angle_from_the_leaving_atom": 121}, {"atoms": "Si2–O3", "group": "OH", "length_ang": 1.668, "bond_order": 0.69, "charge": -0.89, "hydrogen_bonds_accepted": 1, "angle_from_the_leaving_atom": 116}, {"atoms": "Si2–F4", "group": "F", "length_ang": 1.692, "bond_order": 0.53, "charge": -0.64, "hydrogen_bonds_accepted": 0, "angle_from_the_leaving_atom": 91}, {"atoms": "Si2–O6", "group": "OH₂", "length_ang": 1.847, "bond_order": 0.43, "charge": -0.72, "hydrogen_bonds_accepted": 0, "angle_from_the_leaving_atom": 86}]}, {"point": "saddle 2", "what": "Between the two ends of its descents, H12 moves from O6 to O9.", "unstable_mode_per_cm": "272i", "that_mode_mostly_changes": ["O6–H12", "O9–H12"], "free_energy_at_25_C_kJ_per_mol": {"ωB97M-V": 26.9, "PBE0-D3(BJ)": 24.5, "r²SCAN-D4": 15.7, "LC-ωPBE-D3(BJ)": 23.1, "CCSD(T)": 37.1, "ωB97M-V in C-PCM": 35.5}, "energy_without_thermal_terms_by_ωB97M-V_kJ_per_mol": -22.6, "centre": "Si2", "centre's_charge": 1.96, "centre's_neighbours": [{"atoms": "Si2–F5", "group": "F, which leaves", "length_ang": 1.692, "bond_order": 0.49, "charge": -0.66, "hydrogen_bonds_accepted": 0}, {"atoms": "Si2–O1", "group": "OH", "length_ang": 1.669, "bond_order": 0.72, "charge": -0.92, "hydrogen_bonds_accepted": 0, "angle_from_the_leaving_atom": 90}, {"atoms": "Si2–O3", "group": "OH", "length_ang": 1.685, "bond_order": 0.67, "charge": -0.89, "hydrogen_bonds_accepted": 1, "angle_from_the_leaving_atom": 89}, {"atoms": "Si2–F4", "group": "F", "length_ang": 1.72, "bond_order": 0.49, "charge": -0.66, "hydrogen_bonds_accepted": 0, "angle_from_the_leaving_atom": 178}, {"atoms": "Si2–O6", "group": "OH", "length_ang": 1.71, "bond_order": 0.6, "charge": -0.82, "hydrogen_bonds_accepted": 1, "angle_from_the_leaving_atom": 88}], "other_changing_bonds": [{"atoms": "O6–H12", "length_ang": 1.284, "bond_order": 0.34}, {"atoms": "O9–H12", "length_ang": 1.144, "bond_order": 0.48}]}, {"point": "intermediate 2", "what": "an adduct", "molecules": "SiH₃O₃F₂⁻ + H₃O⁺ + 2 H₂O", "free_energy_at_25_C_kJ_per_mol": {"ωB97M-V": 26.4, "PBE0-D3(BJ)": 24.5, "r²SCAN-D4": 16.8, "LC-ωPBE-D3(BJ)": 25.3, "CCSD(T)": 36.5, "ωB97M-V in C-PCM": 37.4}, "energy_without_thermal_terms_by_ωB97M-V_kJ_per_mol": -37.0, "centre": "Si2", "centre's_charge": 1.96, "centre's_neighbours": [{"atoms": "Si2–F5", "group": "F, which leaves", "length_ang": 1.725, "bond_order": 0.49, "charge": -0.66, "hydrogen_bonds_accepted": 0}, {"atoms": "Si2–O1", "group": "OH", "length_ang": 1.667, "bond_order": 0.72, "charge": -0.92, "hydrogen_bonds_accepted": 0, "angle_from_the_leaving_atom": 92}, {"atoms": "Si2–O3", "group": "OH", "length_ang": 1.685, "bond_order": 0.67, "charge": -0.89, "hydrogen_bonds_accepted": 1, "angle_from_the_leaving_atom": 91}, {"atoms": "Si2–F4", "group": "F", "length_ang": 1.711, "bond_order": 0.47, "charge": -0.63, "hydrogen_bonds_accepted": 1, "angle_from_the_leaving_atom": 179}, {"atoms": "Si2–O9", "group": "OH", "length_ang": 1.698, "bond_order": 0.64, "charge": -0.86, "hydrogen_bonds_accepted": 1, "angle_from_the_leaving_atom": 91}]}, {"point": "saddle 3", "what": "Between the two ends of its descents, Si2–F5 breaks, H13 moves from O9 to O8 and H16 moves from O8 to F5.", "unstable_mode_per_cm": "184i", "that_mode_mostly_changes": ["Si2–F5", "F5–H16"], "free_energy_at_25_C_kJ_per_mol": {"ωB97M-V": 46.8, "PBE0-D3(BJ)": 43.9, "r²SCAN-D4": 37.1, "LC-ωPBE-D3(BJ)": 43.9, "CCSD(T)": 59.9, "ωB97M-V in C-PCM": 55.6}, "energy_without_thermal_terms_by_ωB97M-V_kJ_per_mol": -1.9, "centre": "Si2", "centre's_charge": 1.98, "centre's_neighbours": [{"atoms": "Si2–F5", "group": "F, which leaves", "length_ang": 2.271, "bond_order": 0.18, "charge": -0.64, "hydrogen_bonds_accepted": 1}, {"atoms": "Si2–O1", "group": "OH", "length_ang": 1.65, "bond_order": 0.71, "charge": -0.89, "hydrogen_bonds_accepted": 1, "angle_from_the_leaving_atom": 82}, {"atoms": "Si2–O3", "group": "OH", "length_ang": 1.639, "bond_order": 0.75, "charge": -0.91, "hydrogen_bonds_accepted": 0, "angle_from_the_leaving_atom": 83}, {"atoms": "Si2–F4", "group": "F", "length_ang": 1.629, "bond_order": 0.57, "charge": -0.62, "hydrogen_bonds_accepted": 0, "angle_from_the_leaving_atom": 179}, {"atoms": "Si2–O6", "group": "OH", "length_ang": 1.637, "bond_order": 0.75, "charge": -0.91, "hydrogen_bonds_accepted": 0, "angle_from_the_leaving_atom": 81}], "other_changing_bonds": [{"atoms": "F5–H16", "length_ang": 1.279, "bond_order": 0.29}, {"atoms": "O8–H13", "length_ang": 1.043, "bond_order": 0.62}, {"atoms": "O8–H16", "length_ang": 1.098, "bond_order": 0.54}, {"atoms": "O9–H13", "length_ang": 1.487, "bond_order": 0.21}]}, {"point": "the products' complex", "molecules": "SiH₃O₃F + HF + 3 H₂O", "free_energy_at_25_C_kJ_per_mol": {"ωB97M-V": 21.1, "PBE0-D3(BJ)": 14.0, "r²SCAN-D4": 14.2, "LC-ωPBE-D3(BJ)": 18.3, "CCSD(T)": 25.9, "ωB97M-V in C-PCM": 24.6}, "energy_without_thermal_terms_by_ωB97M-V_kJ_per_mol": -25.4, "centre": "Si2", "centre's_charge": 2.0, "centre's_neighbours": [{"atoms": "Si2–F5", "group": "FH, which leaves", "length_ang": 3.602, "bond_order": 0, "charge": -0.57, "hydrogen_bonds_accepted": 1}, {"atoms": "Si2–O1", "group": "OH", "length_ang": 1.621, "bond_order": 0.78, "charge": -0.94, "hydrogen_bonds_accepted": 0}, {"atoms": "Si2–O3", "group": "OH", "length_ang": 1.623, "bond_order": 0.78, "charge": -0.94, "hydrogen_bonds_accepted": 0}, {"atoms": "Si2–F4", "group": "F", "length_ang": 1.611, "bond_order": 0.61, "charge": -0.59, "hydrogen_bonds_accepted": 0}, {"atoms": "Si2–O7", "group": "OH", "length_ang": 1.624, "bond_order": 0.77, "charge": -0.94, "hydrogen_bonds_accepted": 0}]}], "barrier": {"at_25_C_kJ_per_mol": {"ωB97M-V": 46.8, "PBE0-D3(BJ)": 43.9, "r²SCAN-D4": 37.8, "LC-ωPBE-D3(BJ)": 43.9, "CCSD(T)": 59.9, "ωB97M-V in C-PCM": 55.6}, "range_over_the_methods_kJ_per_mol": 22.1, "that_range_as_percent_of_ωB97M-V's_barrier": 47, "by_ωB97M-V_it_runs": "from the separate reactants to saddle 3", "its_parts_by_ωB97M-V_kJ_per_mol": {"energy_in_a_vacuum": 44.6, "the_continuum": -46.5, "zero_point_energy": 3.5, "thermal_enthalpy": -3.1, "minus_T_times_entropy": 48.2}, "the_same_rise_by_the_structures'_B3LYP-D4_kJ_per_mol": 37.7}, "rates": [{"celsius": 25, "barrier_by_ωB97M-V_kJ_per_mol": 46.8, "log10_of_the_rate_per_second_in_pure_water": {"ωB97M-V": 4.6, "PBE0-D3(BJ)": 5.1, "r²SCAN-D4": 6.2, "LC-ωPBE-D3(BJ)": 5.1, "CCSD(T)": 2.3, "ωB97M-V in C-PCM": 3.1}}, {"celsius": 80, "barrier_by_ωB97M-V_kJ_per_mol": 56.3, "log10_of_the_rate_per_second_in_pure_water": {"ωB97M-V": 4.5, "PBE0-D3(BJ)": 5.0, "r²SCAN-D4": 6.0, "LC-ωPBE-D3(BJ)": 5.0, "CCSD(T)": 2.6, "ωB97M-V in C-PCM": 3.2}}, {"celsius": 160, "barrier_by_ωB97M-V_kJ_per_mol": 70.3, "log10_of_the_rate_per_second_in_pure_water": {"ωB97M-V": 4.5, "PBE0-D3(BJ)": 4.8, "r²SCAN-D4": 5.7, "LC-ωPBE-D3(BJ)": 4.8, "CCSD(T)": 2.9, "ωB97M-V in C-PCM": 3.4}}], "another_path": {"mechanism": "associative: the centre takes a new group, and the bond breaks afterwards", "points": ["the reactants' complex", "saddle 1", "intermediate 1", {"point": "saddle 4", "what": "Between the two ends of its descents, Si2–F5 breaks, H13 moves from O9 to O8, H16 moves from O8 to F5 and H18 moves from O6 to O9.", "unstable_mode_per_cm": "219i", "that_mode_mostly_changes": ["Si2–F5", "F5–H16"], "free_energy_at_25_C_kJ_per_mol": {"ωB97M-V": 51.4, "PBE0-D3(BJ)": 49.4, "r²SCAN-D4": 42.0, "LC-ωPBE-D3(BJ)": 49.3, "CCSD(T)": 64.0, "ωB97M-V in C-PCM": 60.8}, "energy_without_thermal_terms_by_ωB97M-V_kJ_per_mol": 5.7, "centre": "Si2", "centre's_charge": 1.97, "centre's_neighbours": [{"atoms": "Si2–F5", "group": "F, which leaves", "length_ang": 2.212, "bond_order": 0.2, "charge": -0.62, "hydrogen_bonds_accepted": 1}, {"atoms": "Si2–O1", "group": "OH", "length_ang": 1.643, "bond_order": 0.74, "charge": -0.92, "hydrogen_bonds_accepted": 0, "angle_from_the_leaving_atom": 81}, {"atoms": "Si2–O3", "group": "OH", "length_ang": 1.643, "bond_order": 0.74, "charge": -0.92, "hydrogen_bonds_accepted": 0, "angle_from_the_leaving_atom": 82}, {"atoms": "Si2–F4", "group": "F", "length_ang": 1.643, "bond_order": 0.56, "charge": -0.62, "hydrogen_bonds_accepted": 0, "angle_from_the_leaving_atom": 176}, {"atoms": "Si2–O6", "group": "OH", "length_ang": 1.643, "bond_order": 0.72, "charge": -0.91, "hydrogen_bonds_accepted": 1, "angle_from_the_leaving_atom": 83}], "other_changing_bonds": [{"atoms": "F5–H16", "length_ang": 1.25, "bond_order": 0.31}, {"atoms": "O8–H13", "length_ang": 1.032, "bond_order": 0.64}, {"atoms": "O8–H16", "length_ang": 1.116, "bond_order": 0.51}, {"atoms": "O9–H13", "length_ang": 1.528, "bond_order": 0.19}]}, "the products' complex"], "barrier_at_25_C_kJ_per_mol": {"ωB97M-V": 51.4, "PBE0-D3(BJ)": 49.4, "r²SCAN-D4": 42.7, "LC-ωPBE-D3(BJ)": 49.3, "CCSD(T)": 64.0, "ωB97M-V in C-PCM": 60.8}}, "net_reaction": {"about": "That bond's reaction with the neutral reagent, between separate molecules in the continuum with no explicit water, each at 1 mol/L but for water, which is pure. Against eight measured equilibria, ωB97M-V's net reactions are 28 kJ/mol (109%) too favourable for the four in which HF replaces a borate's OH, and 6 (47%) off on average for the rest. Against the NBS tables (Wagman et al., J. Phys. Chem. Ref. Data 11, Suppl. 2, 1982), ωB97M-V in SMD hydrates a lone HF 14 kJ/mol (43%) too weakly, and a water 4 kJ/mol (16%) too strongly, which by itself makes the side with HF too high.", "smiles": "O + O[Si](O)(F)F >> F + O[Si](O)(O)F", "free_energy_at_25_C_kJ_per_mol": {"ωB97M-V": 28.8, "PBE0-D3(BJ)": 27.6, "r²SCAN-D4": 31.4, "LC-ωPBE-D3(BJ)": 27.3, "CCSD(T)": 30.2, "ωB97M-V in C-PCM": 26.2}, "energy_without_thermal_terms_by_ωB97M-V_kJ_per_mol": 37.9}, "starts_in_the_search": 9575, "series": ["Si–F, with OH or F on the centre, in which what changes is the number of F groups on the centre", "Si(OH)₂F–F with each etchant"], "structures_ang": {"the separate cluster": ["O 0.055 1.149 -0.983", "Si -0.096 0.006 0.135", "O 0.892 -1.186 -0.295", "F 0.244 0.556 1.598", "F -1.608 -0.497 0.266", "H -0.466 1.967 -0.954", "H 0.980 -1.995 0.233"], "the reactants' complex": ["O 1.198 -1.400 -1.291", "Si 0.811 -2.287 -0.012", "O -0.678 -2.167 0.570", "F 1.879 -2.045 1.166", "F 1.021 -3.818 -0.428", "O 1.105 1.222 -1.078", "O -1.628 1.314 -1.500", "O -1.697 0.220 0.969", "O 0.764 1.335 1.595", "H 1.195 -0.397 -1.252", "H -1.107 -1.273 0.732", "H -0.647 1.404 -1.488", "H 1.835 1.750 -1.436", "H -1.814 0.657 0.082", "H -1.965 2.219 -1.581", "H -2.544 0.293 1.434", "H -0.137 0.939 1.545", "H 1.107 1.355 -0.092", "H 1.303 0.680 2.065"], "saddle 1": ["O -1.139 2.665 -0.216", "Si 0.042 2.099 0.758", "O -0.132 0.785 1.678", "F -0.080 3.237 1.920", "F 1.552 2.419 0.290", "O -1.655 -1.364 -1.226", "O 2.330 -1.134 -0.381", "O -0.016 -1.811 0.932", "O 0.316 0.624 -1.070", "H -1.245 2.229 -1.074", "H -0.081 -0.148 1.347", "H -2.577 -1.112 -1.060", "H -1.683 -1.937 -2.009", "H 2.979 -0.748 0.226", "H 1.642 -1.531 0.199", "H -0.678 -1.856 0.203", "H -0.290 -2.462 1.595", "H 1.123 0.074 -0.921", "H -0.407 -0.031 -1.189"], "intermediate 1": ["O 0.157 1.658 -1.762", "Si 1.133 0.520 -1.062", "O 0.644 -1.057 -0.819", "F 1.935 0.156 -2.507", "F 2.542 0.944 -0.350", "O 0.325 0.986 0.532", "O -2.264 0.803 0.663", "O -1.889 -1.801 0.022", "O 1.174 -0.236 2.692", "H 0.265 1.742 -2.721", "H 0.941 -1.674 -1.506", "H -0.690 0.974 0.567", "H -2.312 -0.152 0.397", "H 1.504 -1.126 2.484", "H -2.714 1.293 -0.042", "H -2.361 -2.164 -0.743", "H -0.981 -1.602 -0.307", "H 0.663 0.521 1.359", "H 1.928 0.217 3.103"], "saddle 2": ["O -2.902 -0.384 -0.519", "Si -1.351 0.148 -0.209", "O -0.998 1.721 0.284", "F -1.120 0.569 -1.862", "F -1.533 -0.292 1.414", "O -0.018 -0.919 -0.298", "O 1.408 -1.164 -2.553", "O 1.115 1.662 2.070", "O 1.577 -0.820 1.525", "H -3.169 -0.280 -1.444", "H -0.807 2.327 -0.447", "H 0.819 -0.930 0.675", "H 0.468 -0.984 -1.167", "H 0.899 -0.945 -3.350", "H 1.701 -2.078 -2.692", "H 0.808 1.842 2.972", "H 0.323 1.793 1.491", "H 1.319 -1.408 2.256", "H 1.460 0.143 1.853"], "intermediate 2": ["O -1.671 -0.810 2.449", "Si -0.349 -0.612 1.453", "O 0.790 0.604 1.703", "F -1.262 0.487 0.511", "F 0.579 -1.734 2.377", "O -1.609 1.042 -2.138", "O 2.012 1.398 -0.646", "O 0.615 -0.242 -2.030", "O -0.141 -1.564 0.062", "H -1.518 -1.429 3.177", "H 1.514 0.336 2.289", "H 0.340 -0.860 -1.262", "H -0.251 0.263 -2.242", "H 1.596 1.229 0.236", "H 1.829 2.330 -0.847", "H 1.229 0.453 -1.575", "H -1.719 0.899 -1.174", "H 0.372 -2.371 0.216", "H -2.352 0.579 -2.557"], "saddle 3": ["O 0.484 1.216 -1.038", "Si 0.785 -0.235 -1.764", "O 0.984 -1.542 -0.796", "F 2.353 0.023 -2.121", "F -1.407 -0.565 -1.268", "O 0.215 -0.458 -3.283", "O 1.669 1.414 1.478", "O -2.108 -0.514 1.002", "O -0.092 -0.344 2.522", "H -0.448 1.374 -0.824", "H 0.170 -1.936 -0.452", "H -0.735 -0.642 -3.331", "H -1.270 -0.432 1.619", "H 1.605 2.308 1.847", "H 1.311 1.484 0.565", "H -1.796 -0.526 -0.050", "H 0.368 -1.198 2.564", "H 0.579 0.305 2.174", "H -2.665 0.268 1.155"], "the products' complex": ["O -0.867 -1.387 0.836", "Si -0.908 -1.690 -0.756", "O 0.432 -1.194 -1.526", "F -0.991 -3.279 -1.010", "F -2.396 1.544 -1.303", "O 1.595 0.818 -0.163", "O -2.298 -1.146 -1.396", "O -0.604 2.358 0.073", "O 1.508 -0.800 2.040", "H -0.005 -1.240 1.300", "H 0.937 -0.438 -1.129", "H 1.739 0.338 0.687", "H 0.238 1.835 -0.030", "H -2.428 -0.171 -1.396", "H 2.444 1.219 -0.404", "H -0.378 3.277 -0.142", "H -1.616 1.901 -0.727", "H 1.438 -0.429 2.935", "H 2.159 -1.518 2.110"], "saddle 4": ["O -2.239 -1.733 -0.196", "Si -1.200 -0.704 0.553", "O -1.766 0.703 1.187", "F -1.103 -1.533 1.969", "F -1.479 0.391 -1.348", "O 0.376 -0.723 0.089", "O 2.128 -2.321 1.345", "O -0.067 2.174 -1.997", "O 1.860 1.470 -0.496", "H -2.474 -1.467 -1.098", "H -1.991 1.383 0.536", "H 0.981 -1.335 0.591", "H 0.765 2.025 -1.406", "H 2.216 -2.119 2.290", "H 1.862 -3.254 1.321", "H -0.760 1.350 -1.705", "H 1.982 2.012 0.299", "H 1.373 0.659 -0.195", "H -0.464 3.024 -1.737"]}, "run_times": ["search by a learned potential (OrbMol-v2) plus a model of solvation, 2 runs (12 to 19 atoms): 287 to 1,314 s each on 16 vCPUs (AMD EPYC).", "convergence of saddles, with the descents to their ends, by B3LYP-D4 in C-PCM water, in PySCF, 4 runs (19 atoms): 271 to 380 s each on 8 vCPUs (AMD EPYC).", "relaxation of the lowest candidates by B3LYP-D4 in C-PCM water, in PySCF, 4 runs (19 atoms): 218 to 271 s each on 8 vCPUs (AMD EPYC).", "vibrations by B3LYP-D4 in C-PCM water, in PySCF, 8 runs (19 atoms): 216 to 361 s each on 16 vCPUs (AMD EPYC, Intel Xeon).", "search by a learned potential (OrbMol-v2) plus a model of solvation, 4 runs (2 to 8 atoms): 10 to 142 s each on 4 vCPUs (AMD EPYC).", "relaxation of the lowest candidates by B3LYP-D4 in C-PCM water, in PySCF, 5 runs (2 to 12 atoms): 12 to 133 s each on 4 vCPUs (AMD EPYC).", "vibrations by B3LYP-D4 in C-PCM water, in PySCF, 5 runs (2 to 12 atoms): 7 to 235 s each on 4 vCPUs (AMD EPYC, Intel Xeon).", "def2-TZVPD single points in PySCF, in four functionals in SMD water, and in ωB97M-V also in C-PCM and a vacuum, 13 runs (2 to 19 atoms): 11 to 451 s each on 4 vCPUs (AMD EPYC, Intel Xeon)."]}